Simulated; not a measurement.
{"formula": "Ti2CoGa2", "space_group": "I4_1/amd", "property": "magnetic ordering temperature, exchange couplings and magnons", "method": {"name": "r²SCAN linear response, with a classical Monte Carlo", "program": "The DFT code and UppASD 6.0.2"}, "notes": ["The spins are turned slightly, with all the electrons free to relax, and the energy is mapped on E = −Σ J e·e over pairs of unit vectors, so a positive J favours parallel spins.", "The Curie–Weiss temperature is much rougher than an ordering temperature, and can have the wrong sign where couplings compete.", "A coupling's neighbours are the number of such pairs that an atom of its first site has, on average.", "The remaining notes are on the crystal's structure and ground state.", "r²SCAN puts the magnetic metals Cr, Fe and Co too low in energy beside many of their compounds, so one that has been made can seem unstable, most of all where that element is among its competing phases."], "caution": "Some of these results are doubtful; see the notes after them.", "values": {"curie_temperature_K": 55, "mean_field_temperature_K": 66, "curie_weiss_temperature_K": 66, "model_keeps_the_order": true, "magnon_bandwidth_meV": 204, "spin_wave_stiffness_meV_Å2": 484, "exchange_stiffness_pJ_per_m": 1.6, "mean_spins_with_what_they_induce_μB": {"Ti": 0.32}, "chief_couplings": [{"pair": "Ti–Ti", "distance_Å": 2.82, "neighbours": 2, "J_meV": 2.07}, {"pair": "Ti–Ti", "distance_Å": 3.87, "neighbours": 4, "J_meV": 0.65}, {"pair": "Ti–Ti", "distance_Å": 4.09, "neighbours": 2, "J_meV": -0.62}, {"pair": "Ti–Ti", "distance_Å": 4.09, "neighbours": 2, "J_meV": 0.18}, {"pair": "Ti–Ti", "distance_Å": 4.95, "neighbours": 4, "J_meV": 1.27}, {"pair": "Ti–Ti", "distance_Å": 4.97, "neighbours": 4, "J_meV": 1.68}, {"pair": "Ti–Ti", "distance_Å": 6.42, "neighbours": 1, "J_meV": 1.65}, {"pair": "Ti–Ti", "distance_Å": 6.42, "neighbours": 10, "J_meV": -0.2}]}, "structure": {"origin_choice": 2, "cell": {"a": 4.09, "c": 18.023}, "sites": [["Ti", "8e", 0, 0.25, 0.0537], ["Co", "4a", 0, 0.75, 0.125], ["Ga", "8e", 0, 0.25, 0.2021]], "relaxed_in": "r²SCAN", "starting_structure": "a calculated one from the Alexandria database"}, "ground_state": {"method": "r²SCAN", "program": "dft", "energy_above_hull_meV_per_atom": 65, "magnetic_order": "ferromagnetic"}, "notes_on_the_results": {"notes": ["No d or f shell in it has a moment of over 0.25 μB, so the model takes the atoms with the largest moments for its spins. Such moments needn't act as rigid spins, so its temperatures may be far off.", "In this calculation it is a metal.", "All of one atom's couplings add up to: Ti +17.2 meV. The model fades them out between 12 and 24 Å, and each sum is of the faded ones, though the chief couplings are given whole.", "In the model this order is stable against every small turn, so no spiral, canting or other order lies lower.", "Moments this small change their size as they turn, which the model leaves out, so the temperatures may be wrong by a factor of two or more. Couplings that oppose this order cancel 40% of those that favour it. The Monte Carlo's figure is sensitive to errors in that share.", "The magnons are from linear spin-wave theory without anisotropy. The higher magnons would be broadened by the electrons' spin flips. The model holds these small moments at a fixed size, so its magnons may be far off.", "The response is on a k-mesh of 576 points, with a smearing of 0.1 eV.", "A metal's distant couplings converge slowly. In our test on 142 metals of up to 16 atoms, by the force theorem, a k-mesh 1.5 times as fine, with the couplings faded out by 36 Å, changed the mean-field temperature by a median 1%. It changed those stiffnesses and magnon speeds that we would give as values by a median 3%, and one in ten by over 14%, and it reversed the order's stability against small turns in 9 of the metals.", "The remaining notes are on the crystal's structure and ground state.", "DFT often gives a metal weak moments that the real one lacks, so this one's may not be real."]}, "run_times": {"this_property": ["r²SCAN single point (10 atoms, 100 k-points, spin-polarised, light settings): 7 s on 4 vCPUs (AMD EPYC).", "r²SCAN single point with exchange couplings (10 atoms, 576 k-points, spin-polarised): 13 min on 8 vCPUs (Intel Xeon).", "UppASD, classical Heisenberg Monte Carlo temperature scan with the model's ground state and spin waves (4 spins and 3,064 couplings per cell, supercells of some thousands of spins): 5.9 min on 4 vCPUs (Intel Xeon).", "Together these used 2.2 vCPU-hours."]}}